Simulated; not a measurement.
{"formula": "NaCd(CO3)2", "space_group": "C2/c", "property": "magnetic ground state among collinear orders", "method": {"name": "r²SCAN", "program": "dft", "known_error": "On oxides and halides that come out as metals without a U in our tests, it told rightly whether a magnet has a net moment or is an antiferromagnet in 25 of 44, and gave moments to 32 of 38 that have no magnetic order. Its competing phases and elements may have used any of our builds. Put on one zero, their energies agreed within 0.13 meV per atom in nine of ten, but about one magnetic run in fifty ended in another state."}, "notes": ["The moments are spins alone, and a site's is that within a sphere whose radius is about 0.4 of its atom's shortest bond.", "A label such as O1 counts that element's sites, in the structure's order.", "r²SCAN can give a metal moments that are too large, or that the real one lacks, and can choose the wrong order."], "caution": "Some of these results are doubtful; see the notes after them.", "values": {"magnetic_order": "ferromagnetic", "kind_of_order_is_decided_in_this_method": false, "net_moment_μB_per_formula_unit": 1.0, "magnetisation_T": 0.095, "site_moments_μB": {"O1": 0.09, "O2": 0.12, "O3": 0.11}, "spin_polarisation_at_fermi_level_percent": -100, "whole_band_gap_of_the_insulating_spin_eV": 4.51, "list_of_orders": [{"order": "parallel spins", "energy_meV_per_magnetic_atom": 0}, {"order": "no moments", "energy_meV_per_magnetic_atom": 21}]}, "structure": {"cell": {"a": 7.952, "b": 9.844, "c": 6.561, "beta": 107.92}, "sites": [["Na", "4e", 0, 0.0864, 0.25], ["Cd", "4e", 0, 0.5969, 0.25], ["C", "8f", 0.2478, 0.342, 0.2419], ["O", "8f", 0.1171, 0.4112, 0.1205], ["O", "8f", 0.1303, 0.0981, 0.6188], ["O", "8f", 0.2513, 0.2871, 0.7818]], "relaxed_in": "r²SCAN", "starting_structure": "a calculated one from the Alexandria database"}, "ground_state": {"method": "r²SCAN", "program": "dft", "energy_above_hull_meV_per_atom": 82}, "notes_on_the_results": {"notes": ["A rougher run with slight opposed spins ended close enough in energy to parallel spins that those may not be the lowest, so the kind of order isn't decided.", "By their coarse meshes of k-points, the list's energies can be several meV off.", "The polarisation is averaged over about 0.1 eV, and is negative since it favours the minority spin.", "This is the lowest state found from ten collinear starts. The list's distances and energies, per O, are from rougher runs with fewer k-points, on the structure relaxed from parallel spins. With the two compared states relaxed and with the full k-points, the best other state lies 20 meV per O higher. One rougher run, whose opposed spins are slight within the atomic spheres, ended 6.5 meV per O above parallel spins, and isn't counted among the other states. So parallel spins may lead by less or not at all.", "It is a half-metal, with its gap in the majority spin. The crystal's carriers and moments are those of holes in its anions' p bands. A functional without exact exchange spreads such holes too far, and so can a hybrid on the same symmetric structure. A real crystal would probably trap them, on single anions or in bonds between two, and not be a magnetic metal."]}}